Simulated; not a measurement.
{"formula": "OsSb2", "space_group": "Pnnm", "property": "relaxed structure and ground state", "method": {"name": "OFR2", "program": "VASP 6.6.1", "in_general": "The crystal is relaxed with density functional theory in VASP, a plane-wave PAW code, using OFR2, a meta-GGA functional that takes the density's Laplacian in place of the orbitals' kinetic energy, with spin. DFT starts from a learned potential's guess (PET-MAD or PET-OMat) where that lies near the starting structure, and from the starting structure too where the guess goes far. A few collinear magnetic orders are tried wherever a moment survives, and the relaxation keeps the starting symmetry unless such an order lowers it. All this is at 0 K, for perfectly ordered crystals, without zero-point energy, spin–orbit coupling, a Hubbard U or long-range dispersion forces. VASP gives the energies, forces and stresses, and our own optimiser moves the atoms and the cell, with the stress corrected for the finite cutoff. In our tests 14 of 17 magnets with up to four atoms gave a result, for 4 to 38 core-hours each, and most larger ones hadn't after three hours on 16 CPUs.", "caveats": ["In our tests this functional took one or more elements, which it isn't run on, to energies that seem too low by over 0.1 eV per atom. A compound could do the same."]}, "structure": {"cell": {"a": 5.943, "b": 6.689, "c": 3.223}, "sites": [["Os", "2a", 0, 0, 0], ["Sb", "4g", 0.1816, 0.3586, 0]], "relaxed_in": "OFR2", "starting_structure": "a measured one from the Crystallography Open Database", "before_relaxation": {"space_group": "Pnnm", "cell": {"a": 5.938, "b": 6.696, "c": 3.204}, "sites": [["Os", "2a", 0, 0, 0], ["Sb", "4g", 0.1804, 0.3589, 0]]}}, "values": {"volume_Å3_per_atom": 21.35, "density_g_per_cm3": 11.24, "formation_energy_eV_per_atom": -0.047, "band_gap_eV": 0.41, "least_direct_gap_eV": 0.83, "magnetic_order": "none"}, "measured": ["Measured at 298 K: a = 5.938 Å, b = 6.696 Å and c = 3.204 Å (Bugaris et al., Inorganic Chemistry, 2014; COD 4340967). The relaxed volume is 0.6% larger. In the measured cell, the relaxed fractional coordinates put every atom within 0.01 Å of its measured place."], "notes_on_the_results": {"notes": ["Relaxed OsSb₂: space group Pnnm, 6 atoms in the primitive cell, 21.35 Å³ per atom, 11.24 g/cm³", "Neighbours: Os has 6 Sb (2 at 2.63 and 4 at 2.66 Å) and 2 Os at 3.22 Å. Sb has 3 Os (1 at 2.63 and 2 at 2.66 Å) and 3 Sb (1 at 2.87 and 2 at 3.22 Å).", "Formation energy: −0.047 eV per atom, from hcp Os (space group P6_3/mmc) and rhombohedral Sb (space group R-3m).", "Magnetism: no moments survive from a start with parallel spins.", "Band gap (OFR2): 0.41 eV, indirect, from the zone-boundary point k = (0.5, 0.5, 0.5) to a point near k = (0, 0, 0.25). The least direct gap is 0.83 eV, at a point near k = (0, 0.23, 0.26). Here k is in the reciprocal axes of the conventional cell."]}, "run_times": {"this_calculation": ["VASP, OFR2 single point, 3 runs (6 atoms): from 1.7 min (32 k-points, spin-polarised, light settings) to 3.4 min (192 k-points) on 4 vCPUs (AMD EPYC), summing to 7.6 min.", "The learned potential PET-OMat, finite-difference Hessian to precondition DFT's relaxation (6 atoms): 10 s on 4 vCPUs (AMD EPYC).", "VASP, OFR2 relaxation (6 atoms, 72 k-points, 4 steps): 2.5 min on 16 vCPUs (AMD EPYC).", "VASP, OFR2 single point with band energies (6 atoms, 168 k-points, bands at 199 k-points): 4.7 min on 16 vCPUs (AMD EPYC).", "Together these used 2.4 vCPU-hours."]}}